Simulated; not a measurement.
{"formula": "C6H18F4O2P2Si", "space_group": "P2_1/c", "property": "spin–orbit splittings at the band edges", "method": {"name": "r²SCAN with spin–orbit coupling", "program": "dft", "known_error": "In our tests on 11 semiconductors with no atom heavier than tellurium, r²SCAN's split-off energies were typically 5% under the measured ones (in Carrier and Wei, arXiv:cond-mat/0403409), while its gaps are usually too narrow, and its spin splittings have had only one test against measurement (Sakano et al., arXiv:1205.3005)."}, "notes": ["The bands, and so the gap, were made self-consistent with spin–orbit coupling, with no atom moved.", "The crystal has an inversion, which with time reversal keeps every level twofold, so no band's spins are split.", "Coordinates of k are in the reciprocal axes of the conventional cell.", "The remaining notes are on the crystal's structure and ground state.", "In a crystal of molecules, the gap in r²SCAN+rVV10 was typically 35 to 45% narrower than by G₀W₀ in our tests."], "structure": {"cell": {"a": 6.138, "b": 9.343, "c": 11.269, "beta": 116.39}, "sites": [["H", "4e", 0.1587, 0.2128, 0.4212], ["H", "4e", 0.174, 0.0849, 0.6353], ["H", "4e", 0.1915, 0.707, 0.9117], ["H", "4e", 0.2803, 0.1993, 0.3047], ["H", "4e", 0.2838, 0.0472, 0.4004], ["H", "4e", 0.2788, 0.59, 0.1209], ["H", "4e", 0.2804, 0.681, 0.7809], ["H", "4e", 0.4516, 0.0181, 0.7627], ["H", "4e", 0.4625, 0.7118, 0.4227], ["Si", "2a", 0, 0, 0], ["C", "4e", 0.1818, 0.1426, 0.3502], ["C", "4e", 0.2684, 0.5107, 0.1895], ["C", "4e", 0.2783, 0.7452, 0.3554], ["P", "4e", 0.1115, 0.5898, 0.2736], ["O", "4e", 0.0981, 0.0202, 0.871], ["F", "4e", 0.1732, 0.1418, 0.0787], ["F", "4e", 0.2332, 0.6113, 0.5839]], "relaxed_in": "r²SCAN+rVV10", "starting_structure": "a measured one from the Crystallography Open Database"}, "values": {"r²SCAN_gap_without_the_coupling_eV": 7.04, "r²SCAN_gap_with_the_coupling_eV": 7.04, "valence_top_at": "near k = (0.21, 0, −0.5)", "conduction_bottom_at": "Γ", "valence_spin_splitting_meV": 0, "valence_spin_splitting_coefficient_α_eV_Å": 0, "conduction_spin_splitting_meV": 0, "conduction_spin_splitting_coefficient_α_eV_Å": 0}, "ground_state": {"method": "r²SCAN+rVV10", "program": "dft", "energy_above_hull_meV_per_atom": 0, "magnetic_order": "none"}, "notes_on_the_results": {"notes": ["Without the coupling, neither edge is a threefold level that lies clear of the other bands, so no split-off energy is given.", "The remaining notes are on the crystal's structure and ground state.", "Its volume ends 6% smaller than in the measured structure from which it began. The calculation leaves out thermal and zero-point expansion."]}, "run_times": {"this_property": ["r²SCAN single point, 2 runs (66 atoms): 12 s (16 k-points) and 21 s (72 k-points) on 16 vCPUs (Intel Xeon).", "r²SCAN single point with band energies, 2 runs (66 atoms, 16 k-points): 10 s (bands at 16 k-points) and 26 s (bands at 69 k-points) on 16 vCPUs (Intel Xeon).", "r²SCAN+SOC single point with band energies (66 atoms, 16 k-points, with a search for the band edges over many further k-points): 42 s on 16 vCPUs (Intel Xeon).", "Together these used 30 vCPU-minutes."]}}